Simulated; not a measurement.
{"material": "amorphous SiO₂/largely crystalline HfO₂ with an oxide layer of 75% U and 25% B", "family": "dipole layers between amorphous silica and largely crystalline hafnia", "design": {"dopant": "U", "codopant": "B", "share": 25}, "added_cations_1e14_per_cm2": {"B": 1.81, "U": 5.44}, "method": "Learned potentials made this structure. NEP89 quenched the two films, and PET-MAD relaxed them, and then, with every mass set to 25 u, melted the middle of the stack at 5000 K, held it at 3200 K for 4.5 ps, cooled it to 1400 K in 9 ps and then to 100 K, and relaxed it. r²SCAN at 500 eV (PAW, Γ point, dipole correction) then relaxed it for up to 12 steps, towards 0.12 eV/Å. Atoms tagged 0 stayed where the potentials put them, and those tagged 2 moved as one body. The undoped stacks' and crystalline oxides' values were calculated beforehand in the DFT code, with the same PAW files. A threshold shift is the vacuum step of a blank, which is the same stack with a layer of HfO₂, less this stack's.", "check_against_measurements": "This method missed its check: for six elements, differences between mean shifts were 0.32 V off, where 0.25 was allowed and predicting no change gives 0.44. That supports a large change's direction, and not its size. The other quantities are unchecked. No measured shift was compared for B. No measured shift was compared for U.", "limits": "There is no silicon channel, gate metal or fixed charge, and the layer was put at the interface by hand. The potentials have no explicit long-range electrostatics. PET-MAD's energies favour large dipoles more than r²SCAN's do, so it probably exaggerates differences between layers. The slab's free faces can set its gap. The melt's height is fixed by an assumed volume for each oxide, which the added thickness mostly repeats.", "note": "This is one small glass. Its step scatters from glass to glass by 0.6 to 1.2 V, depending on the layer, so only the mean of many is a prediction. A state's shares are as the DFT code divides it among the atoms, and another division would give other shares.", "zero_of_the_shifts": "The blank only adds HfO₂ to HfO₂, which should shift nothing, yet its vacuum step lies 0.26 ± 0.05 V from that of the stack with no layer, for an unknown cause. So the zero of these shifts is unsure by about that much, and those from the blank were mostly more negative than the measured ones.", "threshold_shift_of_all_cells_V": {"mean": -0.336, "standard_error": 0.064, "cells": 117, "mean_from_the_stack_with_no_layer": -0.076}, "r2SCAN": {"vacuum_step_hafnia_less_silica_eV": -1.155, "slab_gap_eV": 1.527, "highest_filled_state_shares": {"O": 0.73, "Si": 0.0, "Hf": 0.01, "U": 0.24, "B": 0.01}, "lowest_empty_state_shares": {"O": 0.1, "Si": 0.0, "Hf": 0.0, "U": 0.9, "B": 0.0}, "threshold_shift_V": -0.621, "largest_force_left_eV_per_angstrom": 0.579, "dopants": {"B": {"effective_coordination_number": 2.94, "oxygen_bond_angstrom": 1.366, "share_of_its_oxygens_on_Si": 0.33, "share_of_its_oxygens_on_Hf": 0.33}, "U": {"effective_coordination_number": 3.81, "oxygen_bond_angstrom": 1.965, "share_of_its_oxygens_on_Si": 0.09, "share_of_its_oxygens_on_Hf": 0.36}}, "Si_O_Si_bridges": 41, "oxygens_on_one_Si": 14, "O_O_bonds": 0}, "structure_from_the_learned_potentials": {"cell_angstrom": [10.5, 10.5, 31.0], "elements": "O O Si O Si Si Si O O O O Si O O O O O O O Si O Si O Si O Si Si O O Si O Si O O O O O Si O O Si O Si Si O O Si O O O O Si Si O O O Si O Si O O O O O O O O Si O Si Si O O O O O Hf O O Hf Hf Hf O O Hf O O O O O Hf O O Hf Hf Hf Hf O O O O O Hf O Hf O O O Hf O O O O O O O Hf Hf Hf Hf Hf O Hf Hf O O O O O O Hf O O Hf O O O Hf O O Hf O O O U O O U U O O O O O B U U O O O O B O O O O O O U O O O O", "tags": "10101110010010010110101010010010010000111011101000000100111001110110001011212111111121122221121212111121122121122222111111212111111121111221111111111111111111111111111111111", "positions_angstrom": [[3.557, 1.546, 10.323], [4.858, 1.587, 7.889], [4.944, 6.787, 9.795], [4.294, 5.002, 6.968], [0.603, 4.322, 11.607], [2.501, 1.801, 11.536], [6.892, 9.801, 16.16], [9.667, 4.363, 6.372], [8.791, 8.791, 8.515], [1.798, 3.233, 11.906], [9.619, 6.216, 8.035], [8.195, 3.984, 6.993], [1.455, 5.588, 11.154], [8.882, 0.385, 5.421], [7.023, 5.058, 6.637], [10.086, 3.979, 10.394], [2.601, 3.229, 6.156], [1.841, 0.966, 14.821], [2.122, 4.05, 15.23], [2.325, 1.642, 6.257], [10.185, 4.629, 12.895], [7.65, 1.052, 6.266], [1.864, 9.395, 18.902], [9.894, 7.629, 8.772], [6.548, 8.741, 17.307], [5.708, 5.776, 7.224], [1.197, 8.036, 6.496], [8.101, 4.368, 13.947], [0.794, 8.129, 8.093], [0.125, 5.529, 6.942], [6.012, 7.478, 10.79], [8.999, 10.402, 8.521], [2.305, 1.253, 7.86], [3.93, 6.091, 10.82], [0.942, 1.291, 5.514], [7.701, 0.554, 7.818], [5.988, 5.991, 8.812], [3.509, 1.893, 8.767], [3.053, 10.299, 16.81], [8.191, 5.982, 10.299], [2.716, 6.321, 11.857], [0.524, 9.231, 5.643], [7.503, 7.116, 11.346], [3.244, 9.244, 18.067], [7.313, 9.222, 14.729], [8.339, 3.732, 8.59], [9.125, 5.825, 13.468], [3.242, 3.494, 8.776], [4.696, 9.592, 7.333], [5.389, 7.23, 6.563], [7.774, 2.646, 6.214], [4.857, 0.524, 6.631], [4.173, 8.086, 7.24], [7.616, 3.518, 11.139], [3.883, 7.493, 8.734], [3.593, 0.827, 5.648], [8.529, 4.385, 10.074], [9.172, 6.208, 15.084], [0.381, 7.943, 11.804], [1.544, 5.079, 7.602], [6.196, 0.616, 5.733], [1.236, 0.938, 11.036], [3.187, 5.616, 13.242], [10.321, 7.584, 10.326], [0.556, 6.672, 5.875], [9.336, 0.423, 9.997], [10.124, 7.114, 12.949], [10.387, 0.167, 6.001], [2.803, 8.039, 6.38], [2.924, 4.26, 7.371], [10.24, 0.483, 11.333], [10.269, 0.291, 7.611], [4.945, 2.588, 22.177], [8.414, 0.838, 22.745], [5.994, 4.349, 23.756], [6.998, 0.591, 19.022], [1.719, 6.095, 24.732], [4.94, 6.097, 22.314], [6.865, 0.797, 12.703], [1.347, 6.072, 21.112], [7.09, 6.082, 19.183], [6.338, 9.099, 19.231], [7.934, 4.209, 19.256], [8.381, 7.907, 22.814], [9.404, 0.847, 24.51], [0.608, 4.278, 21.625], [2.491, 9.523, 22.85], [5.992, 0.849, 23.763], [8.19, 2.596, 24.857], [3.049, 7.847, 24.694], [6.882, 6.101, 23.137], [4.497, 9.32, 13.816], [4.317, 2.183, 19.176], [1.719, 9.593, 24.736], [3.976, 7.834, 22.82], [6.882, 2.598, 23.138], [8.716, 0.828, 20.589], [8.188, 6.091, 24.853], [8.072, 0.281, 16.836], [6.285, 2.633, 17.537], [0.534, 7.847, 21.621], [3.041, 4.483, 20.899], [9.406, 4.347, 24.497], [3.528, 7.698, 17.779], [4.624, 1.362, 17.368], [3.045, 0.845, 24.683], [10.468, 2.589, 23.794], [0.66, 6.119, 16.37], [6.882, 9.599, 23.141], [8.4, 4.268, 22.754], [2.492, 6.103, 22.905], [8.188, 9.593, 24.863], [10.467, 6.094, 23.797], [10.466, 9.593, 23.805], [5.992, 7.849, 23.764], [0.679, 4.342, 25.57], [3.973, 4.362, 22.823], [3.904, 0.845, 22.797], [6.067, 3.022, 19.491], [9.154, 4.102, 20.892], [1.758, 2.768, 20.818], [4.519, 10.012, 18.764], [9.404, 7.847, 24.506], [9.085, 7.893, 20.924], [3.047, 4.349, 24.682], [3.982, 2.252, 15.681], [5.467, 7.348, 19.599], [4.917, 9.618, 22.231], [5.8, 4.464, 15.556], [9.753, 10.193, 14.541], [3.752, 6.228, 19.124], [5.377, 4.879, 19.354], [0.679, 0.847, 25.579], [8.296, 9.873, 13.168], [9.833, 6.005, 20.371], [1.676, 5.988, 19.132], [1.452, 3.181, 18.754], [1.718, 2.594, 24.73], [0.678, 7.841, 25.577], [7.427, 9.549, 21.092], [1.614, 9.434, 20.861], [10.075, 9.819, 20.555], [9.006, 1.542, 18.682], [2.515, 2.649, 22.852], [7.489, 2.647, 13.018], [7.499, 6.16, 21.224], [1.674, 8.892, 14.982], [3.352, 10.488, 14.48], [1.318, 4.583, 17.411], [7.394, 2.53, 21.09], [5.212, 3.488, 13.201], [7.713, 6.333, 12.745], [8.081, 7.896, 19.195], [9.343, 1.257, 12.426], [10.019, 6.876, 15.941], [3.758, 3.852, 14.325], [0.494, 9.958, 16.079], [2.465, 0.839, 21.09], [9.883, 8.088, 16.45], [3.261, 4.933, 17.526], [10.185, 2.246, 20.826], [8.036, 0.867, 18.065], [7.34, 5.88, 17.21], [0.309, 0.906, 17.12], [10.451, 9.518, 12.045], [8.05, 8.604, 11.652], [3.356, 1.461, 12.849], [2.999, 7.643, 20.842], [7.569, 4.162, 16.205], [9.398, 3.933, 16.755], [2.03, 7.825, 11.972], [7.461, 2.222, 14.888], [5.563, 0.221, 15.989]]}, "structure_after_r2SCAN": {"cell_angstrom": [10.5, 10.5, 31.0], "elements": "O O Si O Si Si Si O O O O Si O O O O O O O Si O Si O Si O Si Si O O Si O Si O O O O O Si O O Si O Si Si O O Si O O O O Si Si O O O Si O Si O O O O O O O O Si O Si Si O O O O O Hf O O Hf Hf Hf O O Hf O O O O O Hf O O Hf Hf Hf Hf O O O O O Hf O Hf O O O Hf O O O O O O O Hf Hf Hf Hf Hf O Hf Hf O O O O O O Hf O O Hf O O O Hf O O Hf O O O U O O U U O O O O O B U U O O O O B O O O O O O U O O O O", "tags": "10101110010010010110101010010010010000111011101000000100111001110110001011212111111121122221121212111121122121122222111111212111111121111221111111111111111111111111111111111", "positions_angstrom": [[3.433, 1.495, 10.318], [4.858, 1.587, 7.889], [4.86, 6.666, 9.804], [4.294, 5.002, 6.968], [0.483, 4.097, 11.736], [2.344, 1.588, 11.524], [6.298, 9.132, 15.977], [9.667, 4.363, 6.372], [8.791, 8.791, 8.515], [1.727, 3.041, 12.073], [9.619, 6.216, 8.035], [8.195, 3.984, 6.993], [1.29, 5.382, 11.249], [8.882, 0.385, 5.421], [7.023, 5.058, 6.637], [9.977, 3.684, 10.542], [2.601, 3.229, 6.156], [1.346, 0.31, 14.529], [1.798, 3.658, 14.979], [2.325, 1.642, 6.257], [9.996, 4.442, 12.996], [7.65, 1.052, 6.266], [1.224, 8.756, 18.806], [9.894, 7.629, 8.772], [5.966, 8.036, 17.102], [5.708, 5.776, 7.224], [1.197, 8.036, 6.496], [7.548, 3.858, 13.975], [0.794, 8.129, 8.093], [0.125, 5.529, 6.942], [5.884, 7.159, 10.973], [8.999, 10.402, 8.521], [2.305, 1.253, 7.86], [3.742, 5.897, 10.669], [0.942, 1.291, 5.514], [7.701, 0.554, 7.818], [5.988, 5.991, 8.812], [3.509, 1.893, 8.767], [2.451, 9.705, 16.768], [8.144, 5.748, 10.372], [2.644, 6.068, 11.844], [0.524, 9.231, 5.643], [7.421, 6.823, 11.401], [2.624, 8.584, 18.0], [6.791, 8.729, 14.496], [8.339, 3.732, 8.59], [9.201, 5.826, 13.446], [3.242, 3.494, 8.776], [4.696, 9.592, 7.333], [5.389, 7.23, 6.563], [7.774, 2.646, 6.214], [4.857, 0.524, 6.631], [4.173, 8.086, 7.24], [7.456, 3.266, 11.116], [3.883, 7.493, 8.734], [3.593, 0.827, 5.648], [8.444, 4.147, 10.151], [9.034, 5.944, 15.043], [0.387, 7.832, 11.76], [1.544, 5.079, 7.602], [6.196, 0.616, 5.733], [0.981, 0.96, 10.942], [3.14, 5.313, 13.177], [10.302, 7.458, 10.311], [0.556, 6.672, 5.875], [9.172, 0.353, 10.042], [10.146, 7.019, 12.93], [10.387, 0.167, 6.001], [2.803, 8.039, 6.38], [2.924, 4.26, 7.371], [10.065, 0.347, 11.383], [10.269, 0.291, 7.611], [4.166, 1.765, 22.125], [7.621, 0.007, 22.686], [5.202, 3.518, 23.697], [6.484, -0.173, 18.881], [0.927, 5.264, 24.674], [4.168, 5.276, 22.243], [6.546, 0.561, 12.641], [0.603, 5.257, 21.037], [6.417, 5.298, 19.165], [5.72, 8.349, 19.057], [7.255, 3.382, 19.096], [7.595, 7.029, 22.711], [8.612, 0.015, 24.452], [-0.204, 3.512, 21.612], [1.717, 8.708, 22.789], [5.2, 0.017, 23.704], [7.398, 1.765, 24.798], [2.256, 7.016, 24.635], [6.09, 5.27, 23.079], [4.012, 8.592, 13.708], [3.664, 1.419, 18.997], [0.927, 8.761, 24.678], [3.203, 7.009, 22.781], [6.09, 1.766, 23.079], [7.989, 0.052, 20.53], [7.396, 5.26, 24.794], [7.525, -0.474, 16.673], [5.701, 1.921, 17.455], [-0.158, 7.061, 21.551], [2.251, 3.65, 20.891], [8.614, 3.516, 24.439], [2.864, 7.024, 17.715], [3.99, 0.718, 17.164], [2.252, 0.013, 24.625], [9.675, 1.758, 23.736], [0.394, 5.644, 16.436], [6.09, 8.767, 23.082], [7.604, 3.415, 22.726], [1.72, 5.303, 22.849], [7.396, 8.761, 24.805], [9.674, 5.263, 23.738], [9.674, 8.761, 23.747], [5.2, 7.017, 23.706], [-0.113, 3.511, 25.512], [3.182, 3.537, 22.78], [3.121, 0.03, 22.753], [5.341, 2.288, 19.414], [8.365, 3.385, 20.865], [0.932, 1.979, 20.782], [3.934, 9.256, 18.697], [8.612, 7.016, 24.448], [8.418, 7.202, 20.873], [2.254, 3.517, 24.624], [3.404, 1.714, 15.56], [4.834, 6.608, 19.476], [4.147, 8.792, 22.188], [5.272, 3.77, 15.54], [9.339, 9.61, 14.508], [3.048, 5.553, 19.05], [4.67, 4.145, 19.22], [-0.113, 0.016, 25.521], [7.954, 9.546, 13.169], [9.064, 5.268, 20.341], [0.984, 5.237, 19.08], [0.682, 2.478, 18.823], [0.926, 1.762, 24.672], [-0.114, 7.01, 25.519], [6.696, 8.751, 21.0], [0.93, 8.652, 20.783], [9.383, 9.054, 20.562], [8.671, 0.403, 18.575], [1.733, 1.821, 22.817], [7.148, 2.331, 13.003], [6.702, 5.115, 21.144], [1.252, 8.362, 14.995], [2.801, 9.752, 14.259], [0.668, 3.816, 17.316], [6.618, 1.73, 21.002], [4.928, 3.006, 13.075], [7.714, 6.073, 12.818], [7.416, 7.08, 19.128], [9.074, 0.974, 12.513], [9.866, 6.442, 16.024], [3.423, 3.371, 14.192], [0.038, 9.542, 16.134], [1.716, 0.053, 21.031], [9.646, 7.656, 16.582], [2.572, 4.138, 17.517], [9.36, 1.499, 20.806], [7.581, -0.039, 17.958], [6.845, 5.061, 17.112], [-0.052, 0.783, 16.608], [10.508, 9.398, 11.998], [8.004, 8.318, 11.629], [3.086, 0.965, 12.79], [2.303, 6.857, 20.751], [7.05, 3.366, 16.285], [9.253, 3.494, 16.901], [2.015, 7.624, 11.959], [7.224, 1.727, 15.073], [4.97, -0.442, 15.815]]}, "run_times": ["melt and quench of 2 cells with the learned potential PET-MAD, 64 runs (173 atoms): 2,401 to 6,276 s each on 4 vCPUs (AMD EPYC, Intel Xeon).", "r²SCAN relaxation, 126 runs (173 atoms): 574 to 7,458 s each on 16 vCPUs (AMD EPYC, Intel Xeon).", "HSE06 single point, 4 runs (173 atoms): 693 to 2,666 s each on 16 vCPUs (AMD EPYC, Intel Xeon)."]}